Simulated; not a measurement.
{"formula": "La4AlSi", "space_group": "R3m", "property": "a calculation that gave no result", "of": {"calculation": "small strains"}, "method": {"name": "small strains, for the crystal as relaxed in r²SCAN", "program": "The DFT code for the ground state"}, "caution": "The crystal's structure or ground state is in some doubt; see the notes after the results.", "structure": {"cell": {"a": 10.365, "c": 24.086}, "sites": [["La", "3a", 0, 0, 0], ["La", "9b", 0.1231, 0.8769, 0.6502], ["La", "9b", 0.1362, 0.8638, 0.4088], ["La", "9b", 0.1883, 0.8117, 0.8028], ["La", "9b", 0.1989, 0.8011, 0.9492], ["La", "9b", 0.2046, 0.7954, 0.1934], ["Al", "3a", 0, 0, 0.7724], ["Al", "9b", 0.2372, 0.7628, 0.5404], ["Si", "3a", 0, 0, 0.207], ["Si", "9b", 0.1454, 0.8546, 0.0685]], "relaxed_in": "r²SCAN", "starting_structure": "a calculated one from the Alexandria database"}, "ground_state": {"method": "r²SCAN", "program": "dft", "energy_above_hull_meV_per_atom": 83, "magnetic_order": "antiferromagnetic"}, "notes_on_the_results": {"notes": ["A strained cell's calculation didn't finish.", "The remaining notes are on the crystal's structure and ground state.", "The crystal's relaxation began in space group F-43m with 24 atoms in the primitive cell, and didn't keep that symmetry.", "DFT often gives a metal weak moments that the real one lacks, so this one's may not be real."]}, "run_times": {"this_calculation": ["r²SCAN relaxation in a fixed cell for the elastic constants, 3 runs (48 atoms, 5×5×5 k-mesh, spin-polarised): from 4.4 h (11 steps) to 5.9 h (12 steps) on 16 vCPUs (Intel Xeon), summing to 15 h.", "r²SCAN relaxation in a fixed cell for the elastic constants, unfinished (48 atoms, 5×5×5 k-mesh, spin-polarised): 9.6 h on 16 vCPUs (Intel Xeon).", "Together these used 395 vCPU-hours."]}}